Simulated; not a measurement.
{"formula": "LiNiIrF6", "space_group": "P4_2nm", "property": "Mössbauer parameters", "of": {"nucleus": "193Ir"}, "method": {"name": "r²SCAN", "program": "dft", "known_error": "These runs use the DFT code's usual PAW data, as the ground state did."}, "notes": ["The hyperfine field rests on the calculated magnetic order, leaves out its orbital and dipolar parts, which can be as large, and isn't given as a value. It has hardly been tested at this nucleus, and may be several times off.", "Spin–orbit coupling is left out, which can move the gradients at and beside Ir. In our tests it moved some heavy elements' by next to nothing, and Bi's in Bi₂Se₃ by over half.", "The gradients are those of the magnetic state, whose order, uneven filling of the orbitals or slight distortion can give a site a gradient or an asymmetry that the structure's symmetry forbids.", "The remaining notes are on the crystal's structure and ground state.", "In our tests on five chlorides and bromides, the gap in r²SCAN with a U was up to 1.5 eV too narrow. We have tested no fluoride, whose gap may be several eV too narrow.", "With spin–orbit coupling a gap in r²SCAN+U is usually too narrow, so it needn't be nearer the real one than the gap without.", "r²SCAN+U can choose the wrong magnetic order, or give one to a crystal that really has none."], "caution": "The crystal's structure or ground state is in some doubt; see the notes after the results.", "structure": {"cell": {"a": 4.649, "c": 9.297}, "sites": [["Li", "2a", 0, 0, 0], ["Ni", "2a", 0, 0, 0.3297], ["Ir", "2a", 0, 0, 0.6659], ["F", "4c", 0.1941, 0.1941, 0.498], ["F", "4c", 0.1946, 0.1946, 0.1645], ["F", "4c", 0.1953, 0.1953, 0.8332]], "relaxed_in": "r²SCAN+U (U = 2.4 eV on Ni)", "starting_structure": "a calculated one from the Alexandria database"}, "values": {"sites": {"Ir": {"isomer_shift_mm_per_s": -3.11, "quadrupole_splitting_mm_per_s": 1.09, "Vzz_1e21_V_per_m2": 6.7, "asymmetry": 0.59, "Vzz_axis": "along c", "contact_hyperfine_field_T": null}}}, "ground_state": {"method": "r²SCAN+U", "program": "dft", "energy_above_hull_meV_per_atom": 19, "magnetic_order": "antiferromagnetic"}, "notes_on_the_results": {"notes": ["The parameters are for atoms at rest. Velocities are for the γ ray of 73 keV. They are calculated without the U, on the structure and in the magnetic order that r²SCAN+U gave. The splitting has the sign of eQVzz, for the ground level's tabulated quadrupole moment Q of +751 mb (Stone, IAEA, INDC(NDS)-0833, 2021).", "At Ir the calculation gives a contact hyperfine field of size 1.5 T.", "By Löwdin's projections in the DFT code, Ir's d orbitals hold 7.13 electrons, and dxy + dx²−y² − (dxz + dyz)/2 − dz² is +0.21, with z along the axis of Vzz. These counts move charge from anions to cations, so they compare only between sites with like neighbours, and to about 0.03 electron. A positive imbalance makes Vzz more positive, but uneven p orbitals, which aren't counted, often outweigh it.", "The isomer shift is against Ir metal, from the density at the nucleus by a straight line that is fitted to the measured shifts of 7 sites. So few sites make the known error itself unsure, and five of them are complex ions, which we calculated in salts of our own choice.", "The remaining notes are on the crystal's structure and ground state.", "The ground state's band edges weren't searched for again with spin–orbit coupling, so its gap with that may be too wide."]}, "run_times": {"this_property": ["r²SCAN single point with electric field gradients (36 atoms, 90 k-points, spin-polarised): 3.6 min on 4 vCPUs (Intel Xeon).", "r²SCAN single point, 2 runs (36 atoms, spin-polarised): 30 s (24 k-points) and 42 s (90 k-points) on 16 vCPUs (Intel Xeon).", "r²SCAN single point (36 atoms, 90 k-points, spin-polarised): 1.8 min on 16 vCPUs (Intel Xeon).", "Together these used 61 vCPU-minutes."]}}